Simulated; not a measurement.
{"material": "amorphous InGaZnO₄", "defect": "Ni in place of Ga", "method": "These results are calculated by density functional theory, in the hybrid HSE06 unless a key names another functional. The film is modelled by 6 periodic cells, with no surface, which were chosen from 8 for a low energy and a wide gap. First the learned potential PET-MAD-S 1.6 quenched them from the melt at about 60 K/ps, with springs to keep hot anions from pairing. r²SCAN then aged each by keeping whichever of over 100 local disturbances lowered it, and r²SCAN+rVV10 relaxed it to zero stress. Plain r²SCAN then relaxed its atoms once more. Each site is a random Ga atom of a cell. The film only relaxes about the defect, and isn't melted or annealed with it, so an impurity that was there during growth may be bonded otherwise. Our plane-wave PAW DFT code relaxed each charge at fixed volume and spin, first in r²SCAN (500 eV) from distorted starts and from the neighbouring charges' structures, and then in HSE06 (450 eV) from the best of those, at the k-point (¼, ¼, ¼), with Γ too for the band edges. Spin–orbit coupling and zero-point motion are left out. Charged cells have Kumagai and Oba's correction, and vertical levels that of Gake et al., both in our own code, with the film's dielectric constants from perturbation theory in r²SCAN, at Γ in one to three of its cells.", "known_error": "In our tests, mostly on vacancies, H and main-group guests in oxides and nitrides, a site's thermodynamic level in HSE06 moved by 0.05 eV in VASP at the same structures (root mean square), by 0.2 in a cell four times as large, and by 0.2 with 60% more starts, which moved a mean of six sites by 0.1. Most hardly moved, and a few by 1 eV or more. Those starts moved HSE06's vertical levels by 0.4 eV, and formation energies in both HSE06 and r²SCAN by 0.2, apart from two sites in Si₃N₄. Where we compared them, HSE06's gaps of such cells lay from about 1.5 eV under measured ones (SiO₂ and AlN) to about 1 over (Nb₂O₅), so whether a level near an edge is in a real film's gap isn't settled.", "check_against_measurements": "In HSE06, eleven vertical levels in amorphous oxides were 0.9 eV from measured absorption, photoemission and detrapping energies (root mean square), which misses our bar of 0.6, though an absorption also has the attraction that these leave out. The error in a change was 1.2 eV, against 2.1 for predicting none. HSE06's thermodynamic levels in two silicate glasses failed against redox potentials in melts: under 80% of pairs were in order, and changes were worse than predicting none. A melt compensates each charge and these cells don't, and the errors follow the defect's charge, by about 1 eV for each unit.", "definitions": "A level is the Fermi level at which two relaxed charges are equal in energy, whatever barrier lies between them. A vertical level keeps the atoms of its first charge, and has no attraction between electron and hole. Each method's edges are its own highest filled and lowest empty levels of the same cell with nothing added. They can be tail states, and they and the film's own traps can lie on the miscoordinated atoms that a fast quench leaves. U is the level at which a charge gains an electron less that at which it loses one. It is given only at sites where every carrier is on or beside the defect, and the spin on the Ni changes in both steps with no bond between anions made or broken, so its mean needn't be the difference of the mean levels. A carrier counts as spread if under about half of it lies in a sphere of 15 atoms' volume. So small a cell can't hold a shallow, hydrogen-like state. A state with no unpaired electron is spin-restricted. Each method has its own state of each charge, which is the lowest that it found, except that one with a spread carrier has to be 0.7 eV lower to count, and one with a carrier trapped elsewhere 0.5 eV. Charges that weren't tried can be lower, as the film itself can trap further carriers. A bond is any contact within 0.45 Å of the covalent radii's sum that no third atom bridges at over 80°. Formation energies have the Fermi level at the method's own valence edge, and exchange atoms with fcc Ni and α-Ga. They leave out what the glass itself gained, where undoing the defect shows a gain. If the Ni held all the change, its formal valence would be the charge plus 3. An atom's spin or share is that in its Voronoi cell.", "charges_tried": ["+1", "0", "−1", "−2"], "site": "2 of 6", "place_angstrom": [0.87, 7.82, 10.65], "bonds_of_the_Ga_that_was_there_in_r2scan": "O at 1.88, O at 1.89, O at 1.92, O at 1.99, O at 2.08 Å", "the_host_cells_atoms_by_number_of_bonds_in_r2scan": {"Ga": {"4": 6, "5": 8, "6": 1}, "In": {"5": 10, "6": 5}, "O": {"3": 24, "4": 36}, "Zn": {"4": 9, "5": 6}}, "structure_before_relaxing_made_from_the_r2scan_host": {"lattice_angstrom": [[10.762, 0.066, 0.097], [0.063, 10.805, 0.177], [0.095, 0.18, 10.939]], "positions_angstrom": {"Ga1": [2.59, 1.94, 9.95], "Ga2": [9.46, 5.18, 1.3], "Ga3": [8.39, 5.13, 3.94], "Ga4": [1.26, 4.55, 8.1], "Ga5": [6.29, 9.72, 11.12], "Ga6": [4.01, 0.73, 1.12], "Ga7": [6.74, 2.55, 2.58], "Ga8": [10.68, 6.8, 5.81], "Ga9": [8.2, 8.57, 4.91], "Ga10": [3.27, 10.95, 4.59], "Ga11": [10.82, 9.31, 8.26], "Ga12": [5.03, 8.96, 6.16], "Ga13": [10.84, 10.17, 5.41], "Ga14": [7.65, 3.0, 7.92], "In15": [9.28, 6.02, 9.02], "In16": [0.11, 2.49, 3.29], "In17": [4.53, 4.32, 8.61], "In18": [1.58, 4.73, 0.12], "In19": [3.79, 6.86, 1.08], "In20": [5.02, 1.25, 7.4], "In21": [2.47, 7.81, 7.76], "In22": [6.45, 4.66, 0.59], "In23": [7.12, 6.26, 6.6], "In24": [5.58, 7.35, 9.18], "In25": [9.94, 1.98, 0.24], "In26": [10.5, 1.49, 8.12], "In27": [7.66, 9.73, 8.04], "In28": [9.11, 10.71, 2.88], "In29": [1.54, -0.77, 1.87], "O30": [0.79, 1.58, 9.8], "O31": [6.65, 2.2, 6.33], "O32": [8.01, 4.81, 7.81], "O33": [10.56, 5.55, 7.14], "O34": [3.7, 5.92, 4.23], "O35": [1.93, 3.27, 3.97], "O36": [2.5, 5.78, 7.56], "O37": [8.74, 2.41, 9.47], "O38": [5.19, 3.3, 3.35], "O39": [0.21, 6.23, 1.0], "O40": [3.24, 0.99, 2.78], "O41": [0.17, 4.73, 9.59], "O42": [0.91, 6.65, 4.17], "O43": [9.47, 10.35, 9.03], "O44": [1.7, 10.01, 4.28], "O45": [2.45, 6.85, 10.43], "O46": [6.78, 5.02, 4.88], "O47": [5.78, 6.3, 1.88], "O48": [5.98, 2.78, 8.81], "O49": [10.55, 3.63, 1.44], "O50": [3.52, 1.16, 5.84], "O51": [9.92, 0.97, 4.46], "O52": [4.34, 8.73, 8.19], "O53": [4.11, 3.74, 6.53], "O54": [4.89, 8.53, 10.82], "O55": [5.25, 6.01, 7.52], "O56": [10.02, 9.07, 4.0], "O57": [6.51, 7.97, 5.59], "O58": [0.98, 3.03, 7.03], "O59": [4.65, 9.75, 4.46], "O60": [8.87, 6.41, 2.65], "O61": [7.66, 8.47, 0.38], "O62": [3.41, 2.37, 0.53], "O63": [7.3, 1.08, 3.52], "O64": [8.87, 6.82, 5.34], "O65": [8.54, 0.46, 0.73], "O66": [9.07, 2.29, 6.86], "O67": [7.85, 4.05, 2.41], "O68": [2.81, 10.54, 0.41], "O69": [7.53, 7.61, 8.38], "O70": [5.66, 10.69, 1.51], "O71": [9.84, 4.11, 4.41], "O72": [6.04, 10.35, 6.89], "O73": [6.3, 2.59, 0.79], "O74": [10.92, 0.94, 1.97], "O75": [0.5, 8.24, 6.59], "O76": [1.64, 9.1, 9.21], "O77": [10.29, 7.79, 9.43], "O78": [2.63, 3.78, 9.35], "O79": [3.59, 0.92, 8.82], "O80": [8.37, 5.52, 10.86], "O81": [0.57, 10.71, 7.01], "O82": [2.87, 4.91, 1.76], "O83": [3.44, 7.96, 5.93], "O84": [5.09, 5.59, 10.27], "O85": [6.61, 10.75, 9.64], "O86": [8.71, 9.92, 6.14], "O87": [10.83, 8.96, 1.07], "O88": [7.55, 9.1, 3.23], "O89": [2.63, 8.15, 2.28], "Zn90": [9.31, 9.74, 10.92], "Zn91": [3.38, 3.04, 2.48], "Zn92": [2.5, 2.79, 5.85], "Zn93": [7.36, 7.53, 2.01], "Zn94": [2.01, 5.19, 3.55], "Zn95": [7.1, 1.61, 10.35], "Zn96": [2.75, 7.88, 4.16], "Zn97": [6.07, 10.35, 3.41], "Zn98": [5.56, 3.35, 5.28], "Zn99": [5.35, 5.39, 3.52], "Zn100": [10.04, 3.86, 6.28], "Zn101": [10.63, 7.55, 2.73], "Zn102": [8.13, 1.13, 5.47], "Zn103": [3.49, 9.87, 9.66], "Zn104": [3.84, 5.79, 6.11], "Ni105": [0.87, 7.82, 10.65]}}, "gap_in_hse06_ev": 2.61, "gap_in_r2scan_ev": 1.39, "levels": [{"charges": "+1/0", "above_valence_edge_in_hse06_ev": 0.48, "below_conduction_edge_in_hse06_ev": 2.14, "above_valence_edge_in_r2scan_ev": 0.07}, {"charges": "0/−1", "above_valence_edge_in_hse06_ev": 1.48, "below_conduction_edge_in_hse06_ev": 1.13, "above_valence_edge_in_r2scan_ev": 1.08}, {"charges": "−1/−2", "above_valence_edge_in_hse06_ev": null, "below_conduction_edge_in_hse06_ev": null, "notes_on_hse06": ["Here there is no value, as a carrier is spread over the cell at charge −2."]}], "vertical_levels": [{"from_charge": "+1", "to_charge": "0", "above_valence_edge_in_hse06_ev": 1.47, "below_conduction_edge_in_hse06_ev": 1.14}, {"from_charge": "0", "to_charge": "−1", "above_valence_edge_in_hse06_ev": 2.94, "below_conduction_edge_in_hse06_ev": -0.33, "notes_on_hse06": ["Here it lies within the conduction band."]}, {"from_charge": "−1", "to_charge": "0", "above_valence_edge_in_hse06_ev": 0.3, "below_conduction_edge_in_hse06_ev": 2.31}], "u_by_charge_in_hse06_ev": {"0": 1.01}, "states_in_hse06": [{"charge": "+1", "unpaired_electrons": 2, "carriers": "on or beside the defect", "lowest_of_the_charges_tried_at_fermi_levels": "below 0.48 eV", "formation_energy_in_r2scan_ev": 2.96, "correction_included_in_hse06_ev": 0.13, "bonds_of_the_added_Ni": "O at 1.80, O at 1.82, O at 1.86, O at 1.88, O at 1.93 Å", "atoms_with_most_spin": [{"atom": "Ni105", "spin": 1.3}, {"atom": "O77", "spin": 0.37, "from_the_added_atom_angstrom": 1.8, "bonds": "Ni at 1.82, Ga at 2.06, In at 2.12 Å"}, {"atom": "O45", "spin": 0.21, "from_the_added_atom_angstrom": 1.8, "bonds": "Ni at 1.80, In at 2.20, In at 2.25 Å"}, {"atom": "O87", "spin": 0.18, "from_the_added_atom_angstrom": 1.9, "bonds": "Ni at 1.93, Zn at 2.04, Zn at 2.17, In at 2.19 Å"}], "other_minima": [{"uncorrected_energy_over_this_in_hse06_ev": -0.31, "unpaired_electrons": 2, "carriers": "some trapped elsewhere in the film"}, {"uncorrected_energy_over_this_in_hse06_ev": -0.21, "unpaired_electrons": 4, "carriers": "some trapped elsewhere in the film"}, {"uncorrected_energy_over_this_in_hse06_ev": 0.15, "unpaired_electrons": 4, "carriers": "some trapped elsewhere in the film"}, {"uncorrected_energy_over_this_in_hse06_ev": 0.29, "unpaired_electrons": 0}], "unpaired_electrons_tried_in_either_method": [0, 2, 4], "starts": {"HSE06": 5, "r²SCAN": 19}, "largest_force_ev_per_angstrom": 0.011, "relaxed_positions_of_atoms_that_moved_over_0.15_angstrom": {"Ga12": [5.09, 8.94, 5.91], "In15": [9.25, 5.85, 9.03], "O32": [7.87, 4.78, 7.87], "O36": [2.36, 5.83, 7.41], "O40": [3.36, 1.1, 2.79], "O52": [4.12, 8.7, 8.43], "O57": [6.54, 7.9, 5.46], "O59": [4.7, 9.79, 4.3], "O70": [5.67, 10.79, 1.4], "O72": [5.91, 10.18, 6.96], "O76": [1.46, 8.98, 9.34], "Zn97": [6.13, 10.42, 3.26], "Zn103": [3.34, 9.85, 9.75]}}, {"charge": "0", "unpaired_electrons": 1, "carriers": "on or beside the defect", "lowest_of_the_charges_tried_at_fermi_levels": "above 0.48 eV and below 1.48 eV", "formation_energy_in_r2scan_ev": 3.04, "bonds_of_the_added_Ni": "O at 1.80, O at 1.81, O at 1.85, O at 1.85 Å", "atoms_with_most_spin": [{"atom": "Ni105", "spin": 0.91}], "other_minima": [{"uncorrected_energy_over_this_in_hse06_ev": 0.05, "unpaired_electrons": 3}], "unpaired_electrons_tried_in_either_method": [1, 3], "starts": {"HSE06": 3, "r²SCAN": 14}, "largest_force_ev_per_angstrom": 0.023, "relaxed_positions_of_atoms_that_moved_over_0.15_angstrom": {"Ga12": [5.07, 8.97, 5.97], "In28": [9.24, 10.62, 2.82], "O36": [2.4, 5.81, 7.42], "O39": [0.23, 6.33, 0.87], "O52": [4.17, 8.67, 8.36], "O56": [10.03, 9.05, 4.25], "O59": [4.73, 9.82, 4.34], "O72": [5.89, 10.23, 6.99], "O76": [1.52, 8.93, 9.28], "O77": [10.16, 7.8, 9.54], "O86": [8.57, 9.97, 6.23], "O87": [10.5, 9.19, 1.53], "Zn97": [6.18, 10.41, 3.3], "Ni105": [0.89, 7.65, 10.46]}}, {"charge": "−1", "unpaired_electrons": 2, "carriers": "on or beside the defect", "lowest_of_the_charges_tried_at_fermi_levels": "above 1.48 eV", "formation_energy_in_r2scan_ev": 4.12, "correction_included_in_hse06_ev": 0.11, "bonds_of_the_added_Ni": "O at 1.99, O at 2.00, O at 2.05, O at 2.09, O at 2.13 Å", "atoms_with_most_spin": [{"atom": "Ni105", "spin": 1.74}], "other_minima": [{"uncorrected_energy_over_this_in_hse06_ev": 0.6, "unpaired_electrons": 0}], "unpaired_electrons_tried_in_either_method": [0, 2], "starts": {"HSE06": 3, "r²SCAN": 13}, "largest_force_ev_per_angstrom": 0.02, "relaxed_positions_of_atoms_that_moved_over_0.15_angstrom": {"O45": [2.6, 6.82, 10.34], "O87": [10.67, 9.0, 1.29], "Zn90": [9.34, 9.59, 10.87]}}, {"charge": "−2", "unpaired_electrons": 1, "carriers": "some spread over the cell", "bonds_of_the_added_Ni": "O at 1.98, O at 2.00, O at 2.04, O at 2.10, O at 2.12 Å", "atoms_with_most_spin": [{"atom": "Ni105", "spin": 1.73}], "other_minima": [{"uncorrected_energy_over_this_in_hse06_ev": 0.0, "unpaired_electrons": 3}], "unpaired_electrons_tried_in_either_method": [1, 3], "starts": {"HSE06": 4, "r²SCAN": 12}, "largest_force_ev_per_angstrom": 0.021, "relaxed_positions_of_atoms_that_moved_over_0.15_angstrom": {"O45": [2.59, 6.81, 10.34], "O87": [10.67, 8.99, 1.28]}}]}